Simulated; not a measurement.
{"formula": "RbScSe4", "space_group": "P4/nbm", "property": "effective masses", "method": {"name": "r²SCAN+rVV10 without spin–orbit coupling or phonons, as the bare bands' conductivity masses, averaged over each edge's carriers at 300 K", "program": "The DFT code and BoltzTraP2 26.3.1"}, "notes": ["A carrier's mass is the harmonic mean over directions.", "The distance to the next band is the least at one k-point, among the states within 0.1 eV of the edge.", "Values are capped at 50 mₑ. A heavier mass is only rough, and the interpolation's noise can make it far too light.", "Coordinates of k are in the reciprocal axes of the conventional cell."], "caution": "Some of these results are doubtful; see the notes after them.", "structure": {"origin_choice": 2, "cell": {"a": 6.079, "c": 8.384}, "sites": [["Rb", "2a", 0.25, 0.25, 0], ["Sc", "2b", 0.25, 0.25, 0.5], ["Se", "8m", 0.1102, 0.8898, 0.3083]], "relaxed_in": "r²SCAN+rVV10", "starting_structure": "a calculated one, made by putting other elements into a structure from the Materials Project or the Crystallography Open Database and relaxing it with the learned potential PET-OMat"}, "values": {"electron_mass_mₑ": 0.66, "electron_masses_by_direction_mₑ": {"in the ab plane": 0.46, "along c": 5.5}, "electron_density_of_states_mass_mₑ": 2.7, "effective_density_of_conduction_states_at_300_K_per_cm3": 1.1e+20, "conduction_bottom_at": "near k = (0.29, 0.29, 0)", "distance_to_the_next_conduction_band_eV": 0.25, "hole_mass_mₑ": 0.44, "hole_masses_by_direction_mₑ": {"in the ab plane": 0.3, "along c": "over 50"}, "hole_density_of_states_mass_mₑ": 1.1, "effective_density_of_valence_states_at_300_K_per_cm3": 2.9e+19, "valence_top_at": "Γ", "distance_to_the_next_valence_band_eV": 0.87}, "ground_state": {"method": "r²SCAN+rVV10", "program": "dft", "energy_above_hull_meV_per_atom": 19, "magnetic_order": "none"}, "notes_on_the_results": {"notes": ["Holes, whose edge lies at Γ: 0.30 mₑ in the ab plane and 120 along c, with a harmonic mean of 0.44. Their density-of-states mass, with all bands and valleys, is 1.11 mₑ. At the edge's own wavevector, the next band lies 0.95 eV lower. Among the states within 0.1 eV of the edge, that vertical distance falls to about 0.87 eV.", "The gap of these bands, 0.46 eV, is well under HSE06's with spin–orbit coupling, 0.91, so a light band's mass is probably too light.", "The remaining notes are on the crystal's structure and ground state.", "In r²SCAN+rVV10, a gap as narrow as this crystal's is often half the real one, or less."], "on_the_method": {"known_error": "These bands' gap is far from HSE06's, which our tests don't cover, and a light band's mass can then be off by a factor of two or more."}}, "run_times": {"this_property": ["r²SCAN+rVV10 single point with band energies (12 atoms, 72 k-points, bands at 30 k-points): 15 s on 4 vCPUs (AMD EPYC).", "r²SCAN+rVV10 single point with band energies, 5 runs (12 atoms, 72 k-points): from 14 s (bands at 253 k-points) to 29 s (bands at 320 k-points) on 16 vCPUs (Intel Xeon), summing to 1.7 min.", "BoltzTraP2, band interpolation and Boltzmann transport (12 atoms, 5 bands, 710 irreducible k-points): 20 s on 4 vCPUs (Intel Xeon).", "Together these used 30 vCPU-minutes."]}}